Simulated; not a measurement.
{"material": "amorphous Ti₅₇Ge₃₅Ta₈ oxide", "family": "optical oxide films and glasses", "design": {"base": "Ti", "second": "Ta", "second_percent": 8, "third": "Ge", "third_percent": 35, "fourth": null, "fourth_percent": 0}, "nominal_atomic_percent": {"Ge": 11.51, "O": 67.11, "Ta": 2.63, "Ti": 18.75}, "method": "One cell of this glass, which learned potentials quenched from the melt and DFT then relaxed. One cell's values scatter about the glass's. Springs kept the hot anions from pairing. So fast a quench leaves more disorder than a real glass has, and the composition may really crystallise or unmix. VASP then calculated the cells in r²SCAN+rVV10 at one k-point, without spin. A cell counts as relaxed if no force is over 0.15 eV/Å. A learned potential proposes how the ions follow a strain or a field, and directions in which it slides are pinned. That can leave one cell's modulus a fifth too high. The moduli are Voigt's averages, an upper bound. Neighbours are counted within 1.32 times the cation's usual distance to its three nearest anions, and their means are over the cations. The mean bond length averages each kind of bond's median. The formation energy is from the elements' crystals and molecules, whose runs had their own cutoff and k-meshes, with no correction. The electrons' responses are plain r²SCAN's. The spectrum is of independent electrons on a finer mesh, with the empty bands raised by HSE06's shift. Tauc's line is fitted where α is 30,000 to 200,000 per cm, and no gap is given where it ends well below the cells' lowest transitions. The index is at 633 nm, from ε∞ in a finite field, with that spectrum's dispersion.", "check_against_measurements": {"summary": "Against measurements on dense films and bulk glasses of oxides and oxynitrides, this method's mean error, and its root-mean-square error in a change, were: density 1% low and 5% (45 cases); Young's modulus 18% low and 21% (29 cases); index 1% high and 3% (34 cases); dielectric constant κ 3% low and 37% (76 cases); Tauc gap 13% low and 23% (31 cases, and 1 with no value). Over amorphous materials of all sorts, they were 1% high and 2% for 50 bond lengths, and 1% high and 13% for 53 coordination numbers. No formation energy or thermal conductivity was compared.", "properties": {"density": {"bar": "met", "least_change_taken_as_resolved": "12%"}, "Young's modulus": {"bar": "missed, with an error in a change of 21% (23% among films), against a bar of 11% and 64% for predicting no change", "least_change_taken_as_resolved": "26%"}, "refractive index": {"bar": "missed, with an error in a change of 4.1% among films, against a bar of 3.5% and 19% for predicting no change", "least_change_taken_as_resolved": "7%"}, "dielectric constant κ": {"bar": "missed, with an error in a change of 37% (45% among films), against a bar of 15% and 90% for predicting no change", "least_change_taken_as_resolved": "57%"}, "Tauc gap": {"bar": "missed, with an error in a change of 23%, against a bar of 9% and 39% for predicting no change", "least_change_taken_as_resolved": "26%"}, "mean bond length": {"bar": "missed, with an error in a change of 2.7% among films, against a bar of 2% and 22% for predicting no change", "least_change_taken_as_resolved": "4%"}, "mean coordination number": {"bar": "missed, with an error in a change of 13% (15% among films), against a bar of 10% and 69% for predicting no change", "least_change_taken_as_resolved": "17%"}}}, "atoms_in_the_cell": {"Ge": 11, "O": 68, "Ta": 4, "Ti": 18}, "density_g_per_cm3": 4.257, "youngs_modulus_gpa": 63.595, "mean_coordination": 4.727, "mean_bond_length_angstrom": 1.838, "formation_energy_ev_per_atom": -2.703, "static_dielectric_constant": 13.436, "refractive_index": 2.026, "tauc_gap_ev": 4.481, "bulk_modulus_gpa": 38.682, "shear_modulus_gpa": 25.936, "electronic_dielectric_constant": 3.933, "hse06_gap_between_levels_at_gamma_ev": 4.504, "failures": [], "structure_from_the_learned_potential": {"cubic_cell_side_angstrom": 11.131, "positions_angstrom": {"Ge": [[4.806, 0.743, 2.473], [9.459, 3.913, 1.082], [4.726, 2.324, 10.959], [0.042, 5.91, 0.063], [10.4, 1.256, 2.385], [3.892, 8.08, 9.688], [3.931, 5.017, 9.746], [10.242, 10.315, 7.382], [2.183, 4.22, 6.526], [8.862, 9.627, 9.75], [0.857, 7.8, 4.252]], "O": [[11.11, 4.143, 10.986], [0.109, 9.169, 8.305], [8.129, 0.22, 5.378], [7.929, 4.443, 2.004], [4.899, 6.741, 4.704], [4.62, 8.161, 8.051], [9.586, 5.805, 0.838], [9.611, 10.804, 2.377], [6.577, 3.45, 8.435], [10.903, 4.222, 8.161], [2.664, 8.282, 0.108], [2.648, 1.58, 4.435], [4.424, 4.996, 8.054], [5.688, 4.302, 3.414], [10.591, 1.764, 4.118], [2.328, 3.164, 7.926], [8.319, 8.194, 8.933], [6.546, 10.119, 7.217], [2.269, 4.754, 10.088], [10.224, 9.342, 10.824], [8.938, 2.77, 6.877], [8.494, 3.742, 10.595], [4.505, 2.217, 1.556], [0.937, 0.946, 1.951], [10.582, 8.364, 3.396], [5.252, 1.1, 4.093], [4.121, 10.297, 5.8], [1.703, 10.678, 9.814], [2.215, 8.304, 3.191], [1.789, 5.83, 7.105], [6.103, 7.267, 2.266], [10.646, 0.537, 6.371], [3.46, 5.814, 2.436], [4.853, 2.074, 6.651], [6.691, 9.233, 4.236], [9.565, 4.75, 5.231], [8.598, 8.1, 1.501], [2.09, 0.792, 6.796], [1.104, 8.25, 5.92], [3.678, 4.324, 5.559], [1.052, 6.438, 1.385], [5.849, 1.141, 10.404], [3.418, 10.803, 2.292], [9.22, 10.942, 8.661], [10.301, 6.669, 7.125], [7.061, 6.032, 10.94], [0.231, 7.071, 9.93], [1.087, 10.618, 4.262], [8.224, 5.491, 8.161], [8.082, 2.653, 4.174], [6.003, 10.89, 1.709], [5.174, 4.0, 10.575], [10.616, 4.079, 2.57], [0.985, 3.462, 5.454], [0.675, 1.798, 9.325], [2.232, 8.154, 8.868], [9.263, 9.13, 6.498], [7.371, 7.595, 6.048], [6.693, 4.498, 5.776], [9.472, 2.139, 1.242], [7.714, 10.153, 10.882], [3.238, 2.061, 10.093], [7.864, 6.239, 3.667], [4.898, 9.34, 10.424], [0.884, 6.038, 4.256], [0.795, 9.421, 1.234], [4.365, 6.554, 10.409], [3.949, 11.075, 8.465]], "Ta": [[7.654, 6.466, 1.568], [1.015, 9.024, 10.285], [5.494, 3.796, 7.001], [2.386, 1.033, 8.703]], "Ti": [[2.591, 7.225, 1.714], [7.533, 9.672, 5.79], [9.465, 4.471, 7.114], [4.777, 9.835, 7.429], [4.291, 5.243, 3.959], [4.035, 0.943, 5.437], [1.698, 10.518, 2.524], [11.058, 4.505, 4.221], [7.32, 4.648, 9.738], [9.073, 1.686, 5.398], [0.922, 3.551, 9.371], [10.043, 9.166, 1.821], [0.901, 7.362, 7.496], [6.488, 7.451, 4.151], [8.597, 7.336, 7.383], [6.022, 10.583, 11.08], [1.076, 1.043, 5.191], [7.451, 4.311, 3.956]]}}, "structure_relaxed_by_dft": {"cubic_cell_side_angstrom": 11.065, "positions_angstrom": {"Ge": [[4.827, 0.733, 2.519], [9.383, 3.908, 1.045], [4.709, 2.312, 10.945], [0.043, 5.896, 0.037], [10.355, 1.262, 2.332], [3.9, 8.041, 9.673], [3.888, 4.989, 9.734], [10.19, 10.262, 7.303], [2.151, 4.173, 6.507], [8.811, 9.585, 9.685], [0.888, 7.722, 4.215]], "O": [[11.011, 4.12, 10.933], [0.115, 9.116, 8.235], [8.073, 0.231, 5.319], [7.86, 4.44, 1.966], [4.796, 6.693, 4.673], [4.687, 8.033, 8.052], [9.514, 5.827, 0.803], [9.583, 10.735, 2.384], [6.513, 3.4, 8.397], [10.827, 4.201, 8.107], [2.677, 8.31, 0.104], [2.672, 1.554, 4.378], [4.398, 4.994, 8.046], [5.636, 4.263, 3.388], [10.55, 1.793, 4.06], [2.321, 3.119, 7.906], [8.233, 8.152, 8.88], [6.509, 10.077, 7.177], [2.221, 4.711, 10.052], [10.163, 9.233, 10.757], [8.86, 2.752, 6.83], [8.429, 3.734, 10.49], [4.467, 2.207, 1.608], [0.967, 0.976, 1.896], [10.529, 8.254, 3.357], [5.265, 1.085, 4.147], [4.074, 10.165, 5.776], [1.691, 10.636, 9.755], [2.245, 8.223, 3.152], [1.772, 5.781, 7.086], [5.986, 7.22, 2.233], [10.59, 0.556, 6.295], [3.423, 5.708, 2.39], [4.791, 2.029, 6.689], [6.578, 9.198, 4.193], [9.497, 4.728, 5.177], [8.482, 8.098, 1.497], [2.106, 0.775, 6.724], [1.109, 8.204, 5.882], [3.656, 4.257, 5.556], [1.074, 6.448, 1.338], [5.833, 1.144, 10.366], [3.456, 10.712, 2.279], [9.176, 10.896, 8.589], [10.224, 6.633, 7.08], [6.978, 6.034, 10.836], [0.271, 7.019, 9.805], [1.069, 10.554, 4.198], [8.138, 5.471, 8.088], [8.051, 2.649, 4.102], [6.058, 10.843, 1.77], [5.149, 3.991, 10.562], [10.537, 4.089, 2.528], [0.967, 3.383, 5.439], [0.651, 1.758, 9.245], [2.262, 8.131, 8.789], [9.196, 9.08, 6.423], [7.287, 7.552, 5.992], [6.651, 4.463, 5.75], [9.39, 2.129, 1.207], [7.744, 10.175, 10.863], [3.236, 2.047, 10.047], [7.787, 6.233, 3.634], [4.957, 9.27, 10.399], [0.938, 5.953, 4.244], [0.796, 9.378, 1.22], [4.265, 6.512, 10.476], [3.92, 10.95, 8.438]], "Ta": [[7.569, 6.449, 1.54], [1.021, 8.98, 10.22], [5.429, 3.77, 6.967], [2.4, 1.036, 8.638]], "Ti": [[2.648, 7.171, 1.671], [7.461, 9.626, 5.729], [9.386, 4.452, 7.067], [4.753, 9.713, 7.404], [4.223, 5.177, 3.934], [4.008, 0.894, 5.454], [1.716, 10.473, 2.483], [10.994, 4.445, 4.185], [7.235, 4.637, 9.662], [9.02, 1.693, 5.342], [0.88, 3.503, 9.339], [9.978, 9.097, 1.809], [0.903, 7.324, 7.469], [6.38, 7.416, 4.11], [8.524, 7.306, 7.323], [6.04, 10.538, 0.004], [1.089, 1.063, 5.129], [7.396, 4.301, 3.93]]}}, "run_times": ["melt and quench on the learned potential PET-MAD-S 1.6 (with VASP's single points, to correct its pressure), 6 runs (97 to 101 atoms): 8,586 to 9,572 s each on 4 vCPUs (AMD EPYC).", "r²SCAN+rVV10 relaxation in VASP, 6 runs (97 to 101 atoms): 495 to 3,580 s each on 16 vCPUs (AMD EPYC, Intel Xeon).", "r²SCAN response to a field in VASP, 4 runs (97 to 101 atoms): 1,398 to 2,852 s each on 16 vCPUs (AMD EPYC, Intel Xeon).", "r²SCAN+rVV10 force constants in VASP, 4 runs (97 to 101 atoms): 1,308 to 1,628 s each on 16 vCPUs (AMD EPYC, Intel Xeon).", "r²SCAN+rVV10 elastic constants in VASP, 6 runs (97 to 101 atoms): 1,639 to 2,478 s each on 16 vCPUs (AMD EPYC, Intel Xeon).", "HSE06 levels in VASP, 4 runs (97 to 101 atoms): 289 to 363 s each on 16 vCPUs (AMD EPYC, Intel Xeon).", "r²SCAN optical spectrum in VASP, 4 runs (97 to 101 atoms): 628 to 1,147 s each on 16 vCPUs (AMD EPYC, Intel Xeon)."]}